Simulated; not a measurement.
{"formula": "Pd", "space_group": "R-3m", "property": "band gap", "method": {"name": "HSE06, without phonons or spin–orbit coupling", "program": "dft", "known_error": "In our tests HSE06 closed several narrow gaps, of up to 0.3 eV, and an optical one of 0.75 eV. A zero can also be false where the real crystal has a lower symmetry."}, "caution": "The crystal's structure or ground state is in some doubt; see the notes after the results.", "structure": {"cell": {"a": 2.757, "c": 20.512}, "sites": [["Pd", "3a", 0, 0, 0], ["Pd", "6c", 0, 0, 0.2225]], "relaxed_in": "r²SCAN", "starting_structure": "a calculated one from the Alexandria database"}, "values": {"band_gap_eV": 0.0}, "measured": ["Measured on Pd (Fm-3m): band gap 0 eV (a metal, no gap)."], "ground_state": {"method": "r²SCAN", "program": "dft", "energy_above_hull_meV_per_atom": 19, "band_gap_eV": 0.0, "magnetic_order": "ferromagnetic"}, "notes_on_the_results": {"notes": ["Neither spin has a gap at the Fermi level in HSE06.", "The remaining notes are on the crystal's structure and ground state.", "Another structure of this formula, a measured one (COD 9008478) in space group Fm-3m, lies 18 meV per atom below the crystal.", "DFT often gives a metal weak moments that the real one lacks, so this one's may not be real."]}, "run_times": {"this_property": ["HSE06 single point with band energies (3 atoms, 432 k-points, bands at 11 k-points, spin-polarised): 3.1 min on 16 vCPUs (AMD EPYC).", "HSE06 single point (3 atoms, 432 k-points, spin-polarised): 33 s on 16 vCPUs (AMD EPYC).", "Together these used 58 vCPU-minutes."]}}